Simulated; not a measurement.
{"formula": "C10H24Cl2GeP2", "space_group": "C2/c", "property": "effective masses", "method": {"name": "r²SCAN+rVV10 without spin–orbit coupling or phonons, as the bare bands' conductivity masses, averaged over each edge's carriers at 300 K", "program": "The DFT code and BoltzTraP2 26.3.1"}, "notes": ["A carrier's mass is the harmonic mean over directions.", "The distance to the next band is the least at one k-point, among the states within 0.1 eV of the edge.", "A density-of-states mass gives the effective density of states at 300 K, and can lie under the conductivity mass where a band isn't parabolic.", "Coordinates of k are in the reciprocal axes of the conventional cell.", "The remaining notes are on the crystal's structure and ground state.", "In a crystal of molecules, the gap in r²SCAN+rVV10 was typically 35 to 45% narrower than by G₀W₀ in our tests."], "caution": "Some of these results are doubtful; see the notes after them.", "values": {"electron_mass_mₑ": 1.9, "electron_masses_by_direction_mₑ": {"along [10−1]": 1.0, "along b": 2.0, "at 8° from [101]": 9.2}, "electron_density_of_states_mass_mₑ": 2.9, "effective_density_of_conduction_states_at_300_K_per_cm3": 1.2e+20, "conduction_bottom_at": "Γ", "distance_to_the_next_conduction_band_eV": 0.02, "hole_mass_mₑ": 27, "hole_masses_by_direction_mₑ": {"at 19° from the normal to the ab plane": 19, "along b": 33, "at 19° from a": 36}, "hole_density_of_states_mass_mₑ": 14, "effective_density_of_valence_states_at_300_K_per_cm3": 1.3e+21, "valence_top_at": "near k = (0, 0.67, 0)", "distance_to_the_next_valence_band_eV": 0.0}, "structure": {"cell": {"a": 12.029, "b": 9.914, "c": 13.452, "beta": 114.04}, "sites": [["Ge", "4e", 0, 0.0073, 0.25], ["C", "8f", -0.001, 0.1818, 0.488], ["C", "8f", 0.0103, 0.348, 0.3101], ["C", "8f", 0.0164, 0.3105, 0.9567], ["C", "8f", 0.218, 0.2267, 0.2079], ["C", "8f", 0.2167, 0.3917, 0.8171], ["P", "8f", 0.0554, 0.1953, 0.1592], ["H", "8f", 0.0045, 0.2874, 0.6284], ["H", "8f", 0.0467, 0.3886, 0.5414], ["H", "8f", 0.0309, 0.4364, 0.17], ["H", "8f", 0.0522, 0.0989, 0.9969], ["H", "8f", 0.0943, 0.1511, 0.5185], ["H", "8f", 0.1073, 0.3488, 0.3642], ["H", "8f", 0.109, 0.3501, 0.9931], ["H", "8f", 0.1192, 0.3715, 0.7855], ["H", "8f", 0.2303, 0.3196, 0.1693], ["H", "8f", 0.2299, 0.4837, 0.7785], ["H", "8f", 0.2518, 0.0901, 0.0957], ["H", "8f", 0.2474, 0.2565, 0.7044], ["Cl", "8f", 0.2094, 0.0424, 0.4104]], "relaxed_in": "r²SCAN+rVV10", "starting_structure": "a measured one from the Crystallography Open Database"}, "ground_state": {"method": "r²SCAN+rVV10", "program": "dft", "energy_above_hull_meV_per_atom": 41, "magnetic_order": "none"}, "notes_on_the_results": {"on_the_method": {"known_error": "We have no test on crystals of molecules or on bands as narrow as its holes', whose masses depend strongly on the functional, and whose real carriers often hop as small polarons."}}, "run_times": {"this_property": ["r²SCAN+rVV10 single point with band energies, 7 runs (78 atoms, 16 k-points): from 7 s (bands at 2 k-points) to 62 s (bands at 320 k-points) on 16 vCPUs, summing to 4.2 min.", "BoltzTraP2, band interpolation and Boltzmann transport (78 atoms, 7 bands, 504 irreducible k-points): 8 s on 4 vCPUs (AMD EPYC).", "Together these used 69 vCPU-minutes."]}}